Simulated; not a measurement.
{"material": "A free film of antipolar orthorhombic (Pbca) Hf0.5Zr0.5O2 with (201) faces, 5 layers of cations thick, at its crystal's own lattice, bare", "series": ["A free film of antipolar orthorhombic (Pbca) Hf0.5Zr0.5O2 with (201) faces, at its crystal's own lattice, bare. What changes is the thickness.", "A free film of Hf0.5Zr0.5O2 with faces that come from the fluorite cube's {110}, 5 layers of cations thick, at its crystal's own lattice, bare. What changes is the phase and its face.", "A free film of a compound in the phase antipolar orthorhombic (Pbca) with (201) faces, 5 layers of cations thick, at its crystal's own lattice, bare. What changes is the compound."], "method": "Plane-wave PAW DFT in VASP 6.6.1, with static nuclei and a 600 eV cutoff, on a neutral periodic film of Hf10Zr10O40 with 14 Å of vacuum and a dipole correction. It was cut from the crystal's r²SCAN+rVV10 structure (indexed on a cell of 10.023, 5.238 and 5.063 Å at 90.0°, 90.0° and 90.0°), with a face of 5.238 × 14.248 Å at 90.0°. Hf and Zr fill alternate planes, which cross the film. Energies are on a 2×1 k-mesh that is shifted off Γ. Levels are on a 2×2 one with Γ, which can miss a band's edge, and so are HSE06's energies, as differences from r²SCAN+rVV10's. One-shot HSE06 is HSE06's energy and levels on r²SCAN+rVV10's orbitals, without self-consistency. There is no vibrational energy, substrate or electrode. The learned potential PET-MAD, with an electrostatic term of ours, relaxed 2361 arrangements of a face on 5 cuts of the crystal, with the inside held, and then 128 whole films. It also relaxed 10 starts made from the forms that like films take at another thickness or strain, in a smaller cell or in a like compound, or from its own with Hf and Zr exchanged. With steps from PET-MAD, r²SCAN+rVV10 relaxed 3 structures, and this is the lowest that keeps the phase. The others ended +0.14 and -0.21 eV from it. No larger cell was searched, and no other phase unless this film or a like one fell into it. Every atom was free, with no symmetry. The other functionals' values are single points on that structure and on its crystal's. By our own marks, a film keeps its phase if at most a twentieth of its middle layers' bonds break, as few are new, and as vectors they lie within 0.35 Å of the crystal's on average. A bond that moves by over 1.2 Å counts as broken.", "known_errors": ["r²SCAN+rVV10's bare surface energies, as means over Wulff shapes, against 17 measured on oxides, nearly all by calorimetry on powders: 28% off on average (our mark is 25%), and 7 are too large in size; the changes between them are 79% off (mark 50%), and 37 of 49 go the right way. This missed our marks. The measurements disagree too: monoclinic ZrO2 has 3.45 J/m² by its heat of solution (Radha et al., 2009), and 1.93 by that of adsorbing water (Drazin and Castro, 2015).", "r²SCAN+rVV10's shifts of the outer atoms, against 18 from diffraction on TiO2, Al2O3, MgO and ZnO: 64% off on average (our mark is 40%), and 12 are too large in size; 16 of 18 have the right sign. This missed our marks.", "The crystals' ionisation energies in HSE06, one-shot or self-consistent, against 9 from photoemission on oxides and GaN: 7% off on average (our mark is 10%), and 3 are too large in size; the changes between them are 71% off (mark 50%), and 24 of 27 go the right way. This missed our marks.", "A search with twice the effort, from another seed, found a lower form, by over 0.02 J/m², in 0 of 40 bare films that keep their phase. The largest gain was 0.00 J/m², or 0% of their mean surface energy.", "The records give the forms so found, but a film with no such start may have missed as much.", "In PBEsol, Quantum ESPRESSO's energies for each area differ from VASP's by 1.1% on average, in 82 of our bare films.", "On average over the 306 of our bare Hf0.5Zr0.5O2 films that had both, one-shot HSE06 differs from self-consistent HSE06 by 0.2% in the energy for each area, +0.05 eV (+0.6%) in the ionisation energy and +0.13 eV (+2.4%) in the gap."], "doubts": ["Some of these results are doubtful; see the notes after them."], "thickness_at_the_crystal's_density_nm": 0.89, "r²SCAN+rVV10_phase": "Of the 78 bonds that its middle has as cut, it has broken 1, and it has made 1 new. As vectors they lie 0.28 Å from the crystal's. The coordination there is 6.8. So it keeps its phase. It is only metastable, as another film that was found lies 0.21 eV a cell (10 meV per cation) lower in r²SCAN+rVV10, at the same lattice. Of the 78 bonds that that one's middle has as cut, it has broken 4, and it has made 2 new. As vectors they lie 0.39 Å from the crystal's. The coordination there is 7.1. So it has left its phase, as it was cut. Of the compound's crystals that we calculated, each turned and strained to fit, the nearest to its middle is polar orthorhombic (Pca2₁), with the atoms a root-mean-square 0.41 Å off, and the next is antipolar orthorhombic (Pbca), at 0.42 Å. That is no close fit.", "energies": {"about": "The film's energy over that of its crystal, for the area of its two faces, so it's their mean.", "surface_energy_J_per_m2": {"r²SCAN+rVV10": 1.873, "r²SCAN": 1.625, "PBEsol": 1.518, "LDA": 1.761, "one-shot HSE06": 1.508, "spread_as_percent_of_the_main_value": 19}, "the_compound's_usual_phase": "monoclinic (P2₁/c)", "the_film's_energy_over_that_phase's_crystal_meV_per_cation": {"r²SCAN+rVV10": 894.1, "r²SCAN": 798.1, "PBEsol": 747.8, "LDA": 847.2, "one-shot HSE06": 757.5}, "its_own_crystal's_part_of_that_meV_per_cation": {"r²SCAN+rVV10": 21.6, "r²SCAN": 40.9, "PBEsol": 40.9, "LDA": 26.8, "one-shot HSE06": 54.8}}, "r²SCAN+rVV10_stress": {"about": "The film's stress beyond its crystal's, as the mean of its two faces. It's positive where a face would shrink, and x is along the cell's first axis.", "surface_stress_N_per_m": {"xx": -0.73, "yy": 5.89, "xy": -0.06}}, "levels_eV": {"the_top's_vacuum_over_the_bottom's": {"r²SCAN+rVV10": -0.33, "r²SCAN": -0.33, "PBEsol": -0.28, "LDA": -0.28}, "about_the_edges": "Against the vacuum beside each face. The film's own edges are its last filled and first empty levels, wherever in the film they lie. The crystal's edges are those of the bulk, placed by the mean potential at the middle layers' cations, so they leave out surface states and confinement.", "the_film's_own_edges": {"r²SCAN+rVV10": {"top": {"ionisation_energy": 5.98, "electron_affinity": 2.24}, "bottom": {"ionisation_energy": 6.31, "electron_affinity": 2.58}, "gap": 3.74}, "one-shot HSE06": {"top": {"ionisation_energy": 6.72, "electron_affinity": 1.89}, "bottom": {"ionisation_energy": 7.05, "electron_affinity": 2.23}, "gap": 4.83}}, "the_crystal's_edges": {"r²SCAN+rVV10": {"top": {"ionisation_energy": 6.74, "electron_affinity": 2.26}, "bottom": {"ionisation_energy": 7.07, "electron_affinity": 2.59}, "gap": 4.48}, "one-shot HSE06": {"top": {"ionisation_energy": 7.5, "electron_affinity": 1.79}, "bottom": {"ionisation_energy": 7.83, "electron_affinity": 2.13}, "gap": 5.7}}}, "r²SCAN+rVV10_structure": {"about": "Coordinations are Hoppe's effective ones, with their weighted bond lengths. An anion's charge is Bader's, with its hydrogens'. A face's anions are those down to 1.2 Å under its outer layer of cations.", "space_group_within_0.05_A": "P1", "its_cut_leaves_two_like_faces": true, "the_crystal": {"coordination": 6.9, "bond_A": 2.141, "bader_charge_e": 2.67, "anions": ["8 O on 3 cations at 2.11 Å, -1.33 e", "8 O on 4 cations at 2.18 Å, -1.34 e"]}, "layers_of_cations_from_the_top": {"coordination": [4.9, 6.5, 6.8, 6.4, 5.3], "bond_A": [2.061, 2.143, 2.159, 2.137, 2.079], "bader_charge_e": [2.59, 2.65, 2.66, 2.65, 2.59]}, "spacings_between_them_A": [1.681, 1.741, 2.018, 1.375], "their_changes_from_the_crystal's_percent": [-5.2, -2.6, 13.8, -23.1], "each_face's_anions_and_any_foreign_ones_inside": {"top": ["2 O on 2 cations at 2.05 Å, -1.32 e", "6 O on 3 cations at 2.13 Å, -1.31 e"], "bottom": ["3 O on 2 cations at 2.00 Å, -1.26 e", "6 O on 3 cations at 2.12 Å, -1.30 e"]}, "cell_A": [[5.238, 0.0, 0.0], [0.0, 14.248, 0.0], [0.0, 0.0, 22.7]], "fractional_positions": {"O": "0.5227 0.9091 0.6915; 0.5156 0.4072 0.6901; 0.2617 0.6384 0.6712; 0.2536 0.1392 0.6711; 0.7307 0.6588 0.6575; 0.7358 0.1608 0.6551; 0.0986 0.2974 0.6274; 0.1175 0.7897 0.6209; 0.2364 0.0027 0.5937; 0.2265 0.5025 0.5909; 0.6168 0.8206 0.5862; 0.5955 0.3419 0.5822; 0.7539 0.5217 0.5817; 0.7443 0.0225 0.5816; 0.3955 0.1789 0.5623; 0.3731 0.6502 0.5423; 0.9073 0.2397 0.5281; 0.8818 0.7039 0.5223; 0.2433 0.8741 0.5086; 0.2604 0.3858 0.5012; 0.0985 0.0717 0.4941; 0.7503 0.9012 0.4929; 0.7567 0.4110 0.4861; 0.6066 0.1234 0.4597; 0.6584 0.5823 0.4409; 0.2032 0.5261 0.4331; 0.2706 0.7423 0.4329; 0.2474 0.2517 0.4301; 0.3692 0.9603 0.4183; 0.7359 0.7739 0.4169; 0.7640 0.2747 0.4134; 0.8768 0.9965 0.3907; 0.8264 0.4574 0.3593; 0.3360 0.3862 0.3537; 0.2564 0.1236 0.3504; 0.0995 0.8136 0.3457; 0.2455 0.6298 0.3353; 0.7315 0.1447 0.3347; 0.7099 0.6463 0.3335; 0.5523 0.8916 0.3085", "Zr": "0.4688 0.7749 0.6589; 0.4659 0.2731 0.6520; 0.9647 0.8945 0.5692; 0.9700 0.3867 0.5664; 0.4738 0.5152 0.5083; 0.4534 0.0154 0.5058; 0.9719 0.1370 0.4186; 0.9790 0.6522 0.3982; 0.4714 0.2435 0.3568; 0.4621 0.7658 0.3458", "Hf": "0.5067 0.0388 0.6537; 0.5033 0.5329 0.6520; 0.0205 0.6433 0.5948; 0.0278 0.1438 0.5899; 0.5424 0.2666 0.5002; 0.5415 0.7632 0.4992; 0.0361 0.8773 0.4238; 0.0347 0.3896 0.4173; 0.4958 0.5286 0.3645; 0.5438 0.0133 0.3486"}}, "notes_on_the_results": {"doubts": ["No barrier towards the lower film was calculated, so this one may only rest on a shoulder on the way there."]}, "run_times": ["a crystal's r²SCAN+rVV10 relaxation in VASP, with steps from PET-MAD, 5 runs (12 to 24 atoms): 246 to 776 s each on 16 vCPUs (AMD EPYC, Intel Xeon).", "a search of the faces with the learned potential PET-MAD, 6 runs (60 atoms): 671 to 931 s each on 16 vCPUs (AMD EPYC, Intel Xeon).", "a film's r²SCAN+rVV10 relaxation in VASP, with steps from PET-MAD, 3 runs (60 atoms): 682 to 1,129 s each on 16 vCPUs (AMD EPYC).", "relaxations with the learned potential PET-MAD, 2 runs (60 atoms): 93 to 125 s each on 8 vCPUs (AMD EPYC, Intel Xeon).", "a film's single points in VASP, in r²SCAN+rVV10, r²SCAN, PBEsol and the LDA, with Bader's charges by critic2 (60 atoms): 1,477 s on 16 vCPUs (AMD EPYC).", "a film's one-shot HSE06 single point in VASP, after one in r²SCAN+rVV10 (60 atoms): 1,121 s on 32 vCPUs (AMD EPYC).", "a crystal's single points in VASP, in r²SCAN+rVV10, r²SCAN, PBEsol and the LDA, with Bader's charges by critic2, 3 runs (12 to 24 atoms): 315 to 505 s each on 16 vCPUs (AMD EPYC).", "a crystal's one-shot HSE06 single point in VASP, after one in r²SCAN+rVV10, 2 runs (24 atoms): 281 to 642 s each on 16 vCPUs (AMD EPYC, Intel Xeon).", "a crystal's one-shot HSE06 single point in VASP, after one in r²SCAN+rVV10 (12 atoms): 210 s on 8 vCPUs (AMD EPYC)."]}